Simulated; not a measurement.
{"formula": "MgPd8Ga2", "space_group": "C2/m", "property": "orbital make-up of the electronic states", "method": {"name": "r²SCAN, with Löwdin's projections of the states", "program": "our DFT code", "known_error": "In our tests on 61 crystals, our DFT code and VASP agreed within 0.05 eV on a centre and 1 point on a share nine times in ten, but another choice of orbitals often changes a share by 10 to 60% of itself, and typically moves a centre by 0.1 eV, or by 0.3 for an early metal's d and 0.7 for a metal's p."}, "notes": ["Our DFT code projects the states on free atoms' orbitals, made orthogonal by Löwdin's method, and our own script averages over energy, so counts and shares are approximate.", "A shell's centre is the mean energy of the middle 80% of its filled states, over all its element's atoms, and its marks are the means around their 10% and 90% points. Its count includes its share of the bonds, so a formally empty shell has one too.", "Energies are from the Fermi level, and states are counted down to −12 eV, or −17 for Ga 4s and Ga 4p. A shell may have gaps between its marks, so its centre is a mean and needn't be a level. Weight in a distant band can pull a mark far out, and the centre too.", "Densities of states are of both spins, and are converged to about 5%, except beside narrow peaks and in dips. Those at the Fermi level are averaged over about 0.1 eV, so beside a steep edge they take in its tail.", "The rest of the states lies in shells that aren't named, such as most elements' outer s, or in no orbital, as between the atoms. Most metals' empty p shells aren't projected on, so their neighbours' counts and shares take in part of that weight."], "values": {"filled_shells": {"Pd 4d": {"electrons_per_atom": 9.4, "centre_eV": -2.75, "lower_mark_eV": -4.6, "upper_mark_eV": -1.0}, "Ga 4s": {"electrons_per_atom": 1.1, "centre_eV": -7.17, "lower_mark_eV": -9.0, "upper_mark_eV": -2.1}, "Ga 4p": {"electrons_per_atom": 2.0, "centre_eV": -3.95, "lower_mark_eV": -6.2, "upper_mark_eV": -1.0}}, "states_at_the_fermi_level_per_eV_per_atom": 0.35, "mean_states_per_eV_per_atom_in_ranges_from_the_fermi_level": {"−1.5 to 0 eV": 1.07, "−0.3 to 0 eV": 0.47, "0 to 0.3 eV": 0.34, "0 to 1.5 eV": 0.33}, "shares_at_the_fermi_level_percent": {"Pd 4d": 59, "Ga 4p": 14, "Ga 4s": 4, "the rest": 23}, "states_at_the_fermi_level_per_eV_per_atom_of_its_element": {"Pd 4d": 0.28, "Ga 4s": 0.078, "Ga 4p": 0.28}}, "structure": {"cell": {"a": 13.585, "b": 4.083, "c": 6.294, "beta": 109.97}, "sites": [["Mg", "2a", 0, 0, 0], ["Pd", "4i", 0.104, 0, 0.4706], ["Pd", "4i", 0.1779, 0, 0.9311], ["Pd", "4i", 0.346, 0, 0.7784], ["Pd", "4i", 0.4591, 0, 0.2705], ["Ga", "4i", 0.2828, 0, 0.3398]], "relaxed_in": "r²SCAN", "starting_structure": "a calculated one from the Alexandria database"}, "ground_state": {"method": "r²SCAN", "program": "our DFT code", "energy_above_hull_meV_per_atom": 30, "magnetic_order": "none"}, "notes_on_the_results": {"notes": ["Within 1.5 eV of the Fermi level the density of states, per eV and atom and averaged over about 0.1 eV, is highest (1.79) at the lower end of that range. Within 1.5 eV of the Fermi level it is lowest (0.28) at the upper end of that range."]}, "run_times": {"this_property": ["Our DFT code, r²SCAN single point with density of states (11 atoms, 486 k-points, 3,179-point k-mesh for the density of states): 70 s on 16 vCPUs (AMD EPYC)."]}}